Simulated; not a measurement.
{"material": "amorphous SiO₂/largely crystalline HfO₂ with an oxide layer of 75% Be and 25% Ce", "family": "dipole layers between amorphous silica and largely crystalline hafnia", "design": {"dopant": "Be", "codopant": "Ce", "share": 25}, "added_cations_1e14_per_cm2": {"Be": 5.44, "Ce": 1.81}, "method": "Learned potentials made this structure. NEP89 quenched the two films, and PET-MAD relaxed them, and then, with every mass set to 25 u, melted the middle of the stack at 5000 K, held it at 3200 K for 4.5 ps, cooled it to 1400 K in 9 ps and then to 100 K, and relaxed it. r²SCAN at 500 eV (PAW, Γ point, dipole correction) then relaxed it for up to 12 steps, towards 0.12 eV/Å. Atoms tagged 0 stayed where the potentials put them, and those tagged 2 moved as one body. The undoped stacks' and crystalline oxides' values were calculated beforehand in the DFT code, with the same PAW files. A threshold shift is the vacuum step of a blank, which is the same stack with a layer of HfO₂, less this stack's.", "check_against_measurements": "This method missed its check: for six elements, differences between mean shifts were 0.32 V off, where 0.25 was allowed and predicting no change gives 0.44. That supports a large change's direction, and not its size. The other quantities are unchecked. No measured shift was compared for Be. No measured shift was compared for Ce.", "limits": "There is no silicon channel, gate metal or fixed charge, and the layer was put at the interface by hand. The potentials have no explicit long-range electrostatics. PET-MAD's energies favour large dipoles more than r²SCAN's do, so it probably exaggerates differences between layers. The slab's free faces can set its gap. The melt's height is fixed by an assumed volume for each oxide, which the added thickness mostly repeats.", "note": "This is one small glass. Its step scatters from glass to glass by 0.6 to 1.2 V, depending on the layer, so only the mean of many is a prediction. A state's shares are as the DFT code divides it among the atoms, and another division would give other shares.", "zero_of_the_shifts": "The blank only adds HfO₂ to HfO₂, which should shift nothing, yet its vacuum step lies 0.26 ± 0.05 V from that of the stack with no layer, for an unknown cause. So the zero of these shifts is unsure by about that much, and those from the blank were mostly more negative than the measured ones. This layer's mean shift is negative from the blank and positive from the stack with no layer, so the calculation doesn't show which way it moves a threshold.", "threshold_shift_of_all_cells_V": {"mean": -0.1, "standard_error": 0.067, "cells": 124, "mean_from_the_stack_with_no_layer": 0.153}, "r2SCAN": {"vacuum_step_hafnia_less_silica_eV": -1.217, "slab_gap_eV": 0.904, "highest_filled_state_shares": {"Si": 0.0, "O": 0.95, "Hf": 0.04, "Be": 0.0, "Ce": 0.0}, "lowest_empty_state_shares": {"Si": 0.0, "O": 0.04, "Hf": 0.0, "Be": 0.0, "Ce": 0.96}, "threshold_shift_V": -0.925, "largest_force_left_eV_per_angstrom": 0.094, "dopants": {"Be": {"effective_coordination_number": 3.1, "oxygen_bond_angstrom": 1.561, "share_of_its_oxygens_on_Si": 0.5, "share_of_its_oxygens_on_Hf": 0.69}, "Ce": {"effective_coordination_number": 4.88, "oxygen_bond_angstrom": 2.263, "share_of_its_oxygens_on_Si": 0.45, "share_of_its_oxygens_on_Hf": 0.64}}, "Si_O_Si_bridges": 40, "oxygens_on_one_Si": 16, "O_O_bonds": 0}, "structure_from_the_learned_potentials": {"cell_angstrom": [10.5, 10.5, 28.0], "elements": "Si Si O O O Si O Si Si O O Si O O Si O O O O O O Si O O Si Si Si Si O O O Si O O O O Si O Si O O O O O Si O O O Si O O Si O Si O O Si O O O Si O Si O O O O O Si O Si O Hf O Hf O O O O O O O O O Hf Hf Hf Hf O O O O O O O Hf Hf Hf O O O O O Hf Hf O O O O Hf O Hf O O O Hf O Hf Hf O Hf O O Hf O O O O Hf Hf Hf O Hf O O O O O Hf O Hf O O O Be O O Ce Be O Be O O O Be Ce O O Be Be O O", "tags": "110100111011100001001011010000100110001000000011011111000101111100111011111111111121212121222112112221222221222212122122121212212121112121111222111111111111111111", "positions_angstrom": [[7.816, 4.542, 13.17], [5.658, 7.493, 9.441], [6.332, 1.3, 5.101], [1.2, 3.587, 11.329], [5.314, 8.679, 8.308], [4.929, 1.329, 5.955], [2.684, 8.046, 11.445], [8.622, 4.033, 10.377], [1.109, 7.885, 11.449], [9.841, 3.925, 6.828], [4.566, 1.589, 12.098], [9.663, 1.17, 11.233], [0.572, 1.07, 10.477], [1.359, 10.039, 5.347], [8.41, 9.022, 7.295], [3.289, 8.158, 5.528], [5.456, 6.79, 6.324], [7.687, 4.651, 11.551], [3.045, 9.826, 7.54], [9.927, 9.384, 6.866], [4.475, 6.45, 9.877], [8.284, 3.799, 7.29], [2.912, 2.119, 10.021], [10.09, 1.309, 12.787], [10.483, 0.13, 5.993], [3.298, 5.138, 15.644], [7.74, 1.018, 5.875], [6.879, 6.454, 7.019], [4.402, 2.863, 6.035], [0.426, 1.409, 6.863], [0.385, 8.679, 12.7], [3.821, 6.833, 6.307], [3.861, 0.31, 5.264], [9.237, 3.776, 13.548], [9.879, 5.023, 10.223], [8.003, 7.577, 6.69], [0.567, 2.962, 7.254], [3.082, 6.84, 7.785], [1.348, 2.446, 10.164], [7.867, 2.301, 6.862], [8.279, 9.181, 8.887], [9.19, 0.723, 5.122], [6.716, 6.516, 8.638], [3.444, 5.372, 5.68], [4.472, 10.071, 8.314], [1.948, 3.514, 6.68], [0.104, 1.732, 15.113], [4.357, 0.005, 9.87], [2.856, 9.693, 5.91], [8.539, 7.844, 11.412], [8.857, 2.49, 10.831], [3.373, 5.773, 8.945], [6.035, 8.196, 10.808], [9.519, 2.241, 14.006], [8.104, 3.951, 8.881], [0.556, 2.949, 8.872], [3.469, 4.04, 6.63], [7.756, 6.077, 13.805], [7.447, 10.14, 6.657], [5.555, 0.974, 14.504], [4.362, 0.723, 13.486], [0.826, 6.318, 11.836], [0.871, 5.096, 10.797], [1.796, 5.609, 15.686], [3.98, 4.497, 8.135], [5.157, 0.792, 7.488], [1.998, 5.423, 9.69], [8.875, 10.31, 11.021], [3.611, 0.976, 10.927], [7.414, 4.981, 6.594], [9.127, 8.876, 10.279], [0.198, 8.406, 10.151], [7.617, 6.494, 18.789], [1.349, 0.23, 17.124], [6.276, 2.579, 15.453], [2.553, 1.944, 18.95], [3.978, 7.588, 17.172], [2.967, 0.992, 14.329], [7.064, 7.153, 16.908], [10.086, 6.853, 14.803], [5.96, 2.677, 19.252], [5.757, 5.404, 18.782], [2.398, 9.585, 22.89], [9.386, 2.644, 19.325], [2.396, 2.901, 21.365], [2.288, 8.948, 17.385], [5.896, 8.15, 21.371], [0.491, 1.547, 18.681], [4.147, 6.747, 20.885], [5.984, 7.984, 19.197], [9.398, 9.581, 22.895], [7.646, 9.269, 21.078], [2.396, 1.525, 22.837], [9.644, 9.574, 14.786], [4.019, 10.109, 17.632], [4.149, 0.236, 22.462], [5.79, 8.994, 17.45], [7.687, 1.587, 18.809], [2.397, 6.775, 22.84], [0.647, 9.268, 21.075], [0.65, 6.748, 20.884], [9.215, 5.394, 18.382], [0.646, 4.019, 21.072], [5.897, 2.902, 21.365], [7.648, 0.234, 22.463], [2.394, 4.334, 22.892], [7.645, 6.749, 20.884], [0.773, 7.518, 17.137], [4.146, 1.498, 20.881], [7.647, 5.485, 22.464], [0.649, 1.497, 20.879], [9.397, 2.901, 21.365], [2.638, 0.035, 11.827], [5.898, 4.33, 22.894], [7.606, 2.09, 16.872], [4.146, 5.485, 22.466], [7.648, 1.497, 20.88], [6.335, 6.293, 15.296], [0.648, 5.484, 22.463], [9.397, 6.772, 22.838], [8.78, 0.386, 16.108], [4.147, 4.019, 21.077], [3.874, 4.881, 17.188], [9.397, 8.151, 21.369], [7.262, 9.812, 16.368], [4.15, 9.271, 21.074], [9.397, 1.521, 22.834], [2.1, 5.457, 19.018], [2.398, 8.151, 21.368], [9.144, 7.958, 13.618], [0.648, 0.236, 22.461], [5.384, 8.335, 15.28], [3.818, 6.345, 18.812], [4.271, 6.237, 14.905], [5.896, 9.579, 22.899], [6.247, 0.136, 18.697], [9.398, 4.332, 22.892], [9.327, 0.427, 18.062], [4.5, 1.313, 18.707], [4.712, 2.252, 16.909], [0.339, 6.441, 18.791], [5.898, 1.519, 22.832], [7.648, 4.019, 21.075], [5.894, 6.77, 22.84], [0.712, 6.663, 15.783], [2.429, 8.08, 19.238], [7.108, 8.591, 13.351], [2.393, 2.377, 16.301], [5.376, 4.52, 17.576], [6.559, 3.837, 13.86], [3.457, 9.196, 11.989], [2.552, 8.684, 15.312], [6.261, 4.556, 16.294], [4.549, 9.593, 13.098], [7.072, 8.207, 11.847], [1.241, 10.172, 14.202], [8.113, 1.633, 14.525], [0.774, 2.967, 17.372], [5.787, 9.047, 13.978], [3.904, 7.773, 15.488], [3.426, 3.69, 14.941], [9.292, 7.786, 19.299]]}, "structure_after_r2SCAN": {"cell_angstrom": [10.5, 10.5, 28.0], "elements": "Si Si O O O Si O Si Si O O Si O O Si O O O O O O Si O O Si Si Si Si O O O Si O O O O Si O Si O O O O O Si O O O Si O O Si O Si O O Si O O O Si O Si O O O O O Si O Si O Hf O Hf O O O O O O O O O Hf Hf Hf Hf O O O O O O O Hf Hf Hf O O O O O Hf Hf O O O O Hf O Hf O O O Hf O Hf Hf O Hf O O Hf O O O O Hf Hf Hf O Hf O O O O O Hf O Hf O O O Be O O Ce Be O Be O O O Be Ce O O Be Be O O", "tags": "110100111011100001001011010000100110001000000011011111000101111100111011111111111121212121222112112221222221222212122122121212212121112121111222111111111111111111", "positions_angstrom": [[7.77, 4.656, 13.174], [5.665, 7.5, 9.447], [6.332, 1.3, 5.101], [1.179, 3.644, 11.346], [5.314, 8.679, 8.308], [4.929, 1.329, 5.955], [2.66, 8.103, 11.529], [8.598, 4.107, 10.381], [1.083, 7.954, 11.516], [9.841, 3.925, 6.828], [4.544, 1.655, 12.082], [9.61, 1.244, 11.259], [0.541, 1.135, 10.553], [1.359, 10.039, 5.347], [8.41, 9.022, 7.295], [3.289, 8.158, 5.528], [5.456, 6.79, 6.324], [7.665, 4.756, 11.548], [3.045, 9.826, 7.54], [9.927, 9.384, 6.866], [4.474, 6.466, 9.883], [8.284, 3.799, 7.29], [2.885, 2.159, 10.02], [9.979, 1.358, 12.832], [10.483, 0.13, 5.993], [3.275, 5.269, 15.65], [7.74, 1.018, 5.875], [6.879, 6.454, 7.019], [4.402, 2.863, 6.035], [0.426, 1.409, 6.863], [0.373, 8.754, 12.784], [3.821, 6.833, 6.307], [3.861, 0.31, 5.264], [9.198, 3.888, 13.549], [9.874, 5.078, 10.218], [8.003, 7.577, 6.69], [0.567, 2.962, 7.254], [3.082, 6.84, 7.785], [1.326, 2.493, 10.19], [7.867, 2.301, 6.862], [8.279, 9.181, 8.887], [9.19, 0.723, 5.122], [6.716, 6.516, 8.638], [3.444, 5.372, 5.68], [4.472, 10.071, 8.314], [1.948, 3.514, 6.68], [0.094, 1.867, 15.102], [4.337, 0.031, 9.865], [2.856, 9.693, 5.91], [8.529, 7.94, 11.478], [8.827, 2.576, 10.873], [3.377, 5.779, 8.949], [6.051, 8.211, 10.811], [9.464, 2.358, 14.026], [8.104, 3.951, 8.881], [0.556, 2.949, 8.872], [3.469, 4.04, 6.63], [7.716, 6.18, 13.832], [7.447, 10.14, 6.657], [5.46, 1.153, 14.54], [4.306, 0.846, 13.492], [0.792, 6.377, 11.857], [0.862, 5.156, 10.812], [1.748, 5.665, 15.626], [3.98, 4.497, 8.135], [5.157, 0.792, 7.488], [1.999, 5.459, 9.708], [8.822, 10.391, 10.995], [3.597, 1.018, 10.911], [7.414, 4.981, 6.594], [9.104, 8.938, 10.304], [0.184, 8.488, 10.218], [7.55, 6.646, 18.862], [1.254, 0.349, 17.15], [6.187, 2.752, 15.482], [2.462, 2.061, 18.976], [3.903, 7.743, 17.229], [2.893, 1.123, 14.312], [7.004, 7.296, 16.973], [10.027, 6.973, 14.885], [5.879, 2.818, 19.327], [5.675, 5.557, 18.822], [2.309, 9.729, 22.966], [9.311, 2.785, 19.39], [2.307, 3.045, 21.44], [2.214, 9.083, 17.443], [5.806, 8.294, 21.446], [0.408, 1.693, 18.727], [4.057, 6.891, 20.96], [5.895, 8.131, 19.266], [9.308, 9.725, 22.971], [7.557, 9.413, 21.153], [2.306, 1.669, 22.913], [9.597, 9.712, 14.834], [3.928, 10.257, 17.712], [4.059, 0.38, 22.538], [5.711, 9.146, 17.528], [7.602, 1.759, 18.874], [2.308, 6.919, 22.916], [0.557, 9.412, 21.15], [0.56, 6.892, 20.959], [9.144, 5.535, 18.481], [0.557, 4.162, 21.148], [5.807, 3.046, 21.44], [7.558, 0.378, 22.539], [2.305, 4.478, 22.967], [7.556, 6.893, 20.96], [0.773, 7.568, 17.175], [4.056, 1.642, 20.956], [7.558, 5.629, 22.539], [0.56, 1.641, 20.955], [9.308, 3.045, 21.44], [2.616, 0.104, 11.832], [5.809, 4.474, 22.969], [7.489, 2.214, 16.921], [4.057, 5.629, 22.541], [7.559, 1.641, 20.956], [6.299, 6.485, 15.331], [0.558, 5.628, 22.538], [9.308, 6.916, 22.913], [8.684, 0.524, 16.173], [4.058, 4.163, 21.152], [3.781, 5.039, 17.224], [9.308, 8.295, 21.444], [7.195, 9.939, 16.425], [4.061, 9.415, 21.149], [9.308, 1.665, 22.909], [2.037, 5.59, 19.119], [2.309, 8.295, 21.443], [9.108, 8.061, 13.68], [0.558, 0.38, 22.536], [5.324, 8.498, 15.348], [3.735, 6.491, 18.883], [4.227, 6.405, 14.958], [5.807, 9.723, 22.974], [6.174, 0.284, 18.75], [9.308, 4.476, 22.967], [9.24, 0.59, 18.107], [4.426, 1.449, 18.791], [4.622, 2.393, 16.991], [0.267, 6.587, 18.872], [5.809, 1.663, 22.908], [7.558, 4.163, 21.15], [5.805, 6.914, 22.915], [0.683, 6.73, 15.824], [2.332, 8.229, 19.299], [7.045, 8.673, 13.4], [2.379, 2.531, 16.354], [5.295, 4.72, 17.593], [6.519, 3.934, 13.854], [3.417, 9.272, 12.05], [2.486, 8.852, 15.357], [6.167, 4.735, 16.303], [4.509, 9.708, 13.149], [7.048, 8.268, 11.888], [1.16, 10.324, 14.264], [8.061, 1.789, 14.594], [0.709, 3.079, 17.378], [5.733, 9.164, 14.024], [3.853, 7.926, 15.559], [3.5, 3.805, 14.986], [9.219, 7.937, 19.354]]}, "run_times": ["melt and quench of 2 cells with the learned potential PET-MAD, 64 runs (162 atoms): 1,854 to 4,591 s each on 4 vCPUs (AMD EPYC, Intel Xeon).", "r²SCAN relaxation, 128 runs (162 atoms): 320 to 6,192 s each on 16 vCPUs (AMD EPYC, Intel Xeon).", "HSE06 single point, 4 runs (162 atoms): 455 to 1,738 s each on 16 vCPUs (AMD EPYC, Intel Xeon)."]}